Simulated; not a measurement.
{"formula": "YNb2Co9", "space_group": "R-3m", "property": "magnetic moments under pressure", "method": {"name": "r²SCAN, from cells of slightly less and more volume with the shape and atoms relaxed, at 0 K", "program": "dft", "known_error": "In our tests of r²SCAN on three strongly magnetic metals, the net moment's fall with pressure was within 12% of the measured one in two of them, but three times too small in YFe₂, and in 29 crystals whose d ln m/d ln V was 1 or more, another meta-GGA found no magnetic order in half, and typically differed by a factor of two in the rest."}, "notes": ["The remaining notes are on the crystal's structure and ground state.", "r²SCAN puts the magnetic metals Cr, Fe and Co too low in energy beside many of their compounds, so one that has been made can seem unstable, most of all where that element is among its competing phases.", "r²SCAN can give a metal moments that are too large, or that the real one lacks, and can choose the wrong order."], "caution": "Some of these results are doubtful; see the notes after them.", "values": {"log_moment_slope_with_log_volume": 1.11, "hydrostatic_bulk_modulus_GPa": 162}, "structure": {"cell": {"a": 4.836, "c": 23.547}, "sites": [["Y", "3a", 0, 0, 0], ["Nb", "6c", 0, 0, 0.1452], ["Co", "3b", 0, 0, 0.5], ["Co", "6c", 0, 0, 0.3328], ["Co", "18h", 0.1655, 0.8345, 0.2482]], "relaxed_in": "r²SCAN", "starting_structure": "a calculated one from the Alexandria database"}, "ground_state": {"method": "r²SCAN", "program": "dft", "energy_above_hull_meV_per_atom": 44, "magnetic_order": "ferromagnetic"}, "notes_on_the_results": {"notes": ["Those differ slightly, which adds to the error of any difference between the runs, and can by itself fail a check.", "With 2% less and more volume (steps of 0.02 in ln V), and the shape and atoms relaxed, in the same magnetic order, the pressure changes by +3.42 and −3.04 GPa, which is a bulk modulus of 162 GPa. Each 1% of volume changes a by 0.38% and c by 0.23%.", "The integral of the spin density's size, which is 1.53 μB per atom, changes by −2.28% when squeezed and by +2.16% when stretched, so d ln m/d ln V is 1.11. The net moment changes by −0.394 and +0.410 μB per formula unit.", "Its elastic constants didn't settle whether the structure is mechanically stable, and these results are for it with its symmetry kept."]}, "run_times": {"this_property": ["r²SCAN relaxation in a fixed cell, 4 runs (12 atoms, 500 k-points, spin-polarised): from 95 s (6 steps) to 3.9 min (5 steps) on 16 vCPUs, summing to 9.4 min.", "r²SCAN relaxation in a fixed cell (12 atoms, 500 k-points, spin-polarised, 4 steps): 42 s on 16 vCPUs (Intel Xeon).", "Together these used 2.7 vCPU-hours."]}}